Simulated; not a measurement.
{"reaction": "In(dmae) → In + dmae", "what": "Loss of dmae from (2-dimethylaminoethoxo)indium as a radical, in the gas", "ligands": {"dmae": "2-dimethylaminoethoxo"}, "about": "Each species is calculated as one uncharged molecule in vacuum, in its lowest form found, whatever its form in a real solid, liquid or vapour. Molecules are chosen to fill series, and some have never been made.", "series": ["Loss of dmae from M(dmae) as a radical, in the gas", "Loss of X from InX as a radical, in the gas"], "method": {"program": "The DFT code, in Gaussian basis sets, with all electrons and scalar relativity (X2C).", "structures": "Shapes, conformers and spins were searched with the learned potential OrbMol-v2. The lowest few of each spin were then relaxed in PBE0-D3(BJ), which also gave the harmonic vibrations. That used x2c-TZVPPall on C and H, and the energies' basis on other atoms.", "energies": "Single points on those structures, each with a search for lower electronic states, in x2c-TZVPPall (quadruple zeta from K on) with added diffuse functions, and with no counterpoise correction. Open shells are unrestricted, and so is a singlet where that lowers it. Each species has the spin that is lowest in ωB97M-V, which is the main method. ωB97M(2) is a double hybrid.", "CCSD(T)": "On restricted Hartree–Fock orbitals, in x2c-TZVPPall, plus MP2's change on going to x2c-QZVPPall with added diffuse functions. Hf to Hg instead have cc-pwCVTZ-PP and cc-pwCVQZ-PP, with core potentials. The valence is correlated, with any shells just under it, and the rest is frozen. It isn't extrapolated to a complete basis.", "thermal_terms": "An ideal gas at 1 bar, of rigid rotors with PBE0-D3(BJ)'s unscaled harmonic vibrations. The entropy of modes under about 100 cm⁻¹ is damped by Grimme's formula. Only one conformer counts, so entropies and free energies of floppy molecules are rough. All the methods share these terms, and the spin–orbit shift.", "charges_and_bond_orders": "Intrinsic charges and spin populations come from the DFT code's own form of intrinsic atomic orbitals, and bond orders are Wiberg–Mayer indices in similar orbitals.", "spin_orbit_coupling": "Only degenerate radicals' first-order lowering is counted, from their PBE0 orbitals, or for a free atom from the DFT code's built-in PBE atom."}, "check_against_measurements": "This reaction counts as unchecked, as the check had too few cases like it. On 36 measured main-group bond enthalpies (nearly all to H, halogens or alkyls, and none of them to Ga or In), ωB97M-V is off by a mean of 10 kJ/mol (3.1%), and passes the marks that were set beforehand.", "check_of_the_search": "Of 139 random reactions that were searched again, with 2.5 times the effort and other random starts, 0 of 263 species and 2 of 32 saddles came out over 4 kJ/mol lower. The largest fall in a barrier was 41 kJ/mol (13%). The reaction enthalpies moved by a mean of 0.1 kJ/mol (0.04%). That leaves out 1 whose repeat hadn't ended.", "doubts": ["In has a degenerate ground state, whose spin–orbit lowering (about 19 kJ/mol to first order) is treated only roughly, and may be missed in part or wholly. Every method shares that error."], "products_less_reactants": {"enthalpy_at_298_K_kJ_per_mol": {"ωB97M-V": 368.2, "PBE0-D3(BJ)": 346.3, "r²SCAN-D4": 340.7, "ωB97M(2)": 379.0, "CCSD(T)": 382.4}, "agreement": "The 5 values agree on its sign. They span 42 kJ/mol, or 11% of ωB97M-V's.", "its_parts_kJ_per_mol": {"ωB97M-V electronic energy": 393.1, "spin–orbit shift": -18.9, "PBE0-D3(BJ) zero-point energy": -8.5, "heating to 298 K": 2.5}, "PBE0-D3(BJ)_entropy_at_298_K_J_per_mol_K": 135, "ωB97M-V_Gibbs_energy_at_1_bar_kJ_per_mol": {"298 K": 328, "500 K": 300, "700 K": 271}, "D3(BJ)_dispersion's_part_of_PBE0's_value_kJ_per_mol": 12.5}, "the_broken_bond_in_PBE0-D3(BJ)": {"ligand": "dmae", "binds": "by 2 of its 2 possible donor atoms", "distances_Å": {"In–O": 2.074, "In–N": 2.593}, "sum_of_those_bonds'_orders": 0.99, "ligand's_intrinsic_charge_e": -0.41, "ligand's_Bader_charge_e": -0.67, "electronic_energy_to_part_the_unrelaxed_fragments_kJ_per_mol": 401, "their_relaxation_afterwards_kJ_per_mol": {"the rest": 0, "the ligand": -30}}, "ceilings_on_the_rate": {"method": "A rough ceiling, as no path was searched: the equilibrium constant, times the rate at which the two products would rejoin if every collision of hard spheres 5 Å across did so, and at most kT/h. A barrier to rejoining, a change of spin or the need to line up makes the real rate lower, perhaps by powers of ten. It's the forward rate alone, in the high-pressure limit, so a small molecule at a reactor's pressure can be far slower, and a surface far faster. The rates aren't checked against measurements, and an error of 10 kJ/mol changes one 8-fold at 300 °C. The methods share their entropies, whose error can be tenfold too, and isn't in the spread.", "200 °C": {"log10_of_the_rate_per_s": {"ωB97M-V": -23.8, "PBE0-D3(BJ)": -21.4, "r²SCAN-D4": -20.8, "ωB97M(2)": -25.0, "CCSD(T)": -25.4}, "spread_across_methods_in_powers_of_ten": 4.6, "in_ωB97M-V": {"set_by": "the products' parting", "ΔH_kJ_per_mol": 369, "log10_of_the_prefactor_of_exp(−ΔH/RT)_per_s": 16.9}}, "300 °C": {"log10_of_the_rate_per_s": {"ωB97M-V": -16.7, "PBE0-D3(BJ)": -14.7, "r²SCAN-D4": -14.2, "ωB97M(2)": -17.7, "CCSD(T)": -18.0}, "spread_across_methods_in_powers_of_ten": 3.8, "in_ωB97M-V": {"set_by": "the products' parting", "ΔH_kJ_per_mol": 369, "log10_of_the_prefactor_of_exp(−ΔH/RT)_per_s": 16.9}}, "400 °C": {"log10_of_the_rate_per_s": {"ωB97M-V": -11.7, "PBE0-D3(BJ)": -10.0, "r²SCAN-D4": -9.6, "ωB97M(2)": -12.5, "CCSD(T)": -12.8}, "spread_across_methods_in_powers_of_ten": 3.2, "in_ωB97M-V": {"set_by": "the products' parting", "ΔH_kJ_per_mol": 369, "log10_of_the_prefactor_of_exp(−ΔH/RT)_per_s": 16.9}}}, "species": [{"species": "In(dmae)", "name": "(2-dimethylaminoethoxo)indium", "formula": "C4H10InNO", "spin": "singlet", "spins_tried": ["singlet", "triplet"], "starts_relaxed": {"by the learned potential": 30, "by DFT, until clearly higher": 2}, "in_PBE0-D3(BJ)": {"bonds_to_the_centre": [{"ligand": "dmae", "count": 1, "binds": "by 2 of its 2 possible donor atoms", "distances_Å": {"In–O": 2.074, "In–N": 2.593}, "sum_of_those_bonds'_orders": 0.99, "ligand's_intrinsic_charge_e": -0.41}], "angles_degrees": {"N–In–O": [74]}, "centre's_charge_e": {"intrinsic": 0.41, "Bader": 0.67}, "dipole_moment_D": 3.86, "highest_filled_level_eV": -5.87, "orbital_gap_eV": 4.9, "zero_point_energy_kJ_per_mol": 376.9, "entropy_at_298_K_J_per_mol_K": 394, "strongest_harmonic_infrared_bands_[cm⁻¹,km/mol]": [[462, 68], [1155, 162], [2934, 86], [2978, 136], [2991, 165]], "atoms_Å": "In 0.000 0.000 0.000; O -0.721 -0.608 -1.848; C -0.352 -1.799 -2.437; C 1.013 -2.283 -1.963; N 1.114 -2.286 -0.505; C 0.263 -3.295 0.100; C 2.487 -2.436 -0.062; H -0.291 -1.700 -3.532; H -1.102 -2.589 -2.256; H 1.236 -3.282 -2.372; H 1.774 -1.592 -2.336; H 0.549 -4.310 -0.214; H 0.339 -3.235 1.186; H -0.777 -3.129 -0.183; H 2.914 -3.403 -0.366; H 3.101 -1.641 -0.487; H 2.536 -2.365 1.025"}}, {"species": "In", "name": "indium atom", "formula": "In", "spin": "doublet", "⟨S²⟩_in_ωB97M-V": 0.753, "spins_tried": ["doublet", "quartet"], "in_PBE0-D3(BJ)": {"centre's_intrinsic_spin_population": 1.0, "dipole_moment_D": 0.0, "highest_filled_level_eV": -3.6, "orbital_gap_eV": 1.68, "zero_point_energy_kJ_per_mol": 0.0, "entropy_at_298_K_J_per_mol_K": 174, "atoms_Å": "In 0.000 0.000 0.000"}}, {"species": "dmae", "name": "2-dimethylaminoethoxyl radical", "formula": "C4H10NO", "smiles": "CN(C)CC[O]", "spin": "doublet", "⟨S²⟩_in_ωB97M-V": 0.758}], "run_times": ["search over shapes, conformers and spins, with the learned potential OrbMol-v2, 2 runs (16 to 17 atoms): 51 to 62 s each on 4 vCPUs (AMD EPYC).", "PBE0-D3(BJ) relaxations and vibrations, in the DFT code (17 atoms): 192 s on 8 vCPUs (AMD EPYC).", "single points in four functionals, with PBE0's charges and bond orders, in the DFT code (17 atoms): 100 s on 8 vCPUs (AMD EPYC).", "PBE0-D3(BJ) relaxations and vibrations, in the DFT code, 2 runs (1 to 16 atoms): 20 to 90 s each on 4 vCPUs (AMD EPYC).", "single points in four functionals, with PBE0's charges and bond orders, in the DFT code, 2 runs (1 to 16 atoms): 30 to 119 s each on 4 vCPUs (AMD EPYC).", "PBE0 single points without and with spin–orbit coupling, in the DFT code, 3 runs (1 to 17 atoms): 10 to 62 s each on 4 vCPUs (AMD EPYC).", "CCSD(T) in a triple-zeta basis, and MP2 in a quadruple-zeta one, in the DFT code, 2 runs (16 to 17 atoms): 263 to 837 s each on 16 vCPUs (AMD EPYC, Intel Xeon).", "CCSD(T) in a triple-zeta basis, and MP2 in a quadruple-zeta one, in the DFT code (1 atoms): 14 s on 4 vCPUs (AMD EPYC).", "PBE0-D3(BJ) single points of the two unrelaxed fragments, in the DFT code (16 atoms): 20 s on 4 vCPUs (AMD EPYC)."]}